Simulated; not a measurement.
{"formula": "Cu2InGaS4", "space_group": "I-42m", "property": "electric field gradients and quadrupole couplings", "method": {"name": "r²SCAN", "program": "dft", "known_error": "In our tests on 74 crystals, 83 quadrupole couplings of various elements lay typically 10% from the measured ones, and within 25% four times in five, though small ones can be far off."}, "notes": ["The gradients are for atoms at rest. Vzz is the tensor's principal value of largest size. A coupling is the size of eQVzz/h, for the isotope's tabulated quadrupole moment Q (Stone, IAEA, INDC(NDS)-0833, 2021).", "Spin–orbit coupling is left out, which can move the gradients at and beside In. In our tests it moved some heavy elements' by next to nothing, and Bi's in Bi₂Se₃ by over half.", "The remaining notes are on the crystal's structure and ground state.", "r²SCAN puts Cu's and Ag's filled d levels too high, so such a compound's gap is typically 0.6 to 1.1 eV too narrow, and can close."], "values": {"sites": {"Cu": {"Vzz_1e21_V_per_m2": -0.95, "asymmetry": 0.0, "Vzz_axis": "along c", "isotope": "63Cu", "quadrupole_coupling_size_MHz": 5.05, "highest_NQR_line_MHz": 2.52}, "In": {"Vzz_1e21_V_per_m2": 3.46, "asymmetry": 0.0, "isotope": "115In", "quadrupole_coupling_size_MHz": 64.6, "highest_NQR_line_MHz": 10.8}, "Ga": {"Vzz_1e21_V_per_m2": -0.62, "asymmetry": 0.0, "isotope": "69Ga", "quadrupole_coupling_size_MHz": 2.56, "highest_NQR_line_MHz": 1.28}, "S": {"Vzz_1e21_V_per_m2": -7.13, "asymmetry": 0.74, "isotope": "33S", "quadrupole_coupling_size_MHz": 12.0, "highest_NQR_line_MHz": 6.51}}}, "structure": {"cell": {"a": 5.427, "c": 10.775}, "sites": [["Cu", "4d", 0, 0.5, 0.25], ["In", "2a", 0, 0, 0], ["Ga", "2b", 0, 0, 0.5], ["S", "8i", 0.2346, 0.2346, 0.3672]], "relaxed_in": "r²SCAN", "starting_structure": "a calculated one from the Alexandria database"}, "ground_state": {"method": "r²SCAN", "program": "dft", "energy_above_hull_meV_per_atom": 3, "magnetic_order": "none"}, "notes_on_the_results": {"notes": ["By Löwdin's projections, Cu's d orbitals hold 9.81 electrons, and dxy + dx²−y² − (dxz + dyz)/2 − dz² is −0.02, with z along the axis of Vzz. These counts move charge from anions to cations, so they compare only between sites with like neighbours, and to about 0.03 electron. A positive imbalance makes Vzz more positive, but uneven p orbitals, which aren't counted, often outweigh it."]}, "run_times": {"this_property": ["r²SCAN single point with electric field gradients (8 atoms, 245 k-points): 6 s on 4 vCPUs (AMD EPYC).", "r²SCAN single point (8 atoms, 245 k-points): 17 s on 4 vCPUs (Intel Xeon).", "Together these used 92 vCPU-seconds."]}}